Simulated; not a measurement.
{"formula": "LiNbCoAl", "space_group": "F-43m", "property": "elastic stiffness", "method": {"name": "r²SCAN, from the stresses under strains of about 1% with the atoms relaxed, at 0 K", "program": "dft", "known_error": "In our tests of r²SCAN on semiconductors and insulators without moments, the bulk modulus was typically 6% from the measured one (167 crystals), and the shear modulus 4%, mostly too high (57)."}, "notes": ["The constants are the independent ones, in Voigt's notation.", "The first three moduli are a polycrystal's, as Hill's means of Reuss's and Voigt's bounds, and they give the sound speeds and the Debye temperature. The hydrostatic bulk modulus is a single crystal's, in the limit of zero pressure. The minimum conductivity is Cahill's estimate of what vibrations alone would carry in the same solid fully disordered, at high temperature, and isn't the crystal's.", "An elastically stable crystal can still have unstable vibrations.", "The remaining notes are on the crystal's structure and ground state.", "r²SCAN puts the magnetic metals Cr, Fe and Co too low in energy beside many of their compounds, so one that has been made can seem unstable, most of all where that element is among its competing phases.", "In an intermetallic compound, boride, carbide or silicide of a transition metal, the gap in r²SCAN can be too wide as well as too narrow."], "values": {"bulk_modulus_GPa": 155, "shear_modulus_GPa": 102, "young_modulus_GPa": 251, "poisson_ratio": 0.23, "elastically_stable": true, "elastic_constants_GPa": {"C11": 268, "C12": 98.6, "C44": 115}, "density_g_per_cm3": 5.95, "hydrostatic_bulk_modulus_GPa": 155, "bulk_modulus_bounds_GPa": [155, 155], "shear_modulus_bounds_GPa": [101, 103], "universal_anisotropy_index": 0.12, "bulk_over_shear_modulus": 1.52, "young_moduli_along_x_y_z_GPa": [215, 215, 215], "linear_compressibilities_along_x_y_z_per_TPa": [2.15, 2.15, 2.15], "longitudinal_sound_speed_km_per_s": 6.99, "transverse_sound_speed_km_per_s": 4.14, "mean_sound_speed_km_per_s": 4.58, "debye_temperature_K": 581, "minimum_lattice_thermal_conductivity_W_per_m_K": 1.5}, "structure": {"cell": {"a": 5.918}, "sites": [["Li", "4a", 0, 0, 0], ["Nb", "4c", 0.25, 0.25, 0.25], ["Co", "4b", 0.5, 0.5, 0.5], ["Al", "4d", 0.75, 0.75, 0.75]], "relaxed_in": "r²SCAN", "starting_structure": "a calculated one from the Open Quantum Materials Database"}, "ground_state": {"method": "r²SCAN", "program": "dft", "energy_above_hull_meV_per_atom": 25, "magnetic_order": "none"}, "run_times": {"this_property": ["r²SCAN relaxation in a fixed cell for the elastic constants, 2 runs (4 atoms, 1,024 k-points, 4 steps): 32 s each on 4 vCPUs (Intel Xeon)."]}}